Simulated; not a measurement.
{"title": "CH₃* + H* → CH₄(g), at two bonded surface atoms (Al–CH₃ and As–H) on AlAs(110)", "sort": "recombinative desorption", "process": "epitaxy on AlAs from the vapour, or its doping, pretreatment or contamination", "equation": "CH₃* + H* → CH₄(g)", "surface": "AlAs(110): unreconstructed, and the face of cleavage rather than the usual one of growth. It is clean but for the reacting site. The site is two bonded surface atoms (Al and As), of which the first bears CH₃ and the second H. In the equation, * marks a group on the surface.", "series": [{"series": "recombinative desorption, as the crystal changes (reaction: CH₃* + H* → CH₄(g); face: (110); cover of the other sites: none; site: two bonded surface atoms)", "what_changes": "the crystal", "here": "AlAs, at two bonded surface atoms (Al–CH₃ and As–H)"}, {"series": "recombinative desorption, as the reaction changes (crystal: AlAs; face: (110); cover of the other sites: none; site: two bonded surface atoms)", "what_changes": "the reaction", "here": "CH₃* + H* → CH₄(g), at two bonded surface atoms (Al–CH₃ and As–H)"}, {"series": "recombinative desorption, as the site changes (reaction: CH₃* + H* → CH₄(g); crystal: AlAs; face: (110); cover of the other sites: none)", "what_changes": "the site", "here": "at two bonded surface atoms (Al–CH₃ and As–H)"}], "method": {"slab": "The slab has 5 atomic layers, and was built at the bulk's r²SCAN+rVV10 lattice constants. Its lowest layer is held, as is the underside's ending of H. The top's reconstruction and cover were chosen, and weren't tested against others. For this record DFT relaxed all but the 24 held atoms of the slab's 77 (Al₃₀As₃₀CH₁₆), in a periodic cell of 12.02 by 11.33 Å at 90° (1.36 nm²) that is 25 Å high. Any DFT that went into making the slab beforehand, as for its lattice constants, was done in our DFT code, another plane-wave PAW code.", "dft": "Plane-wave PAW DFT in VASP 6.6.1, with a cutoff of 500 eV, a 2×2 mesh of k-points shifted from Γ by 0.5 and 0.5 of a step, Gaussian smearing of 0.02 eV and a dipole correction. Each gas is one molecule in a box, at the same cutoff. The PAW datasets are VASP's Al, As_d, C_GW_new and H_GW, whose projectors are applied in real space on slabs. Structures were converged on r²SCAN+rVV10's own forces, to 0.03 eV/Å unless a doubt says otherwise, by our optimiser, in which a learned potential only chooses the next point. Each energy is then a single point from a fresh start, with its total moment held at a whole number. Where a closed shell on a slab had orbitals that polarise easily, or a narrow gap, a start with opposed moments was tried too, and a triplet if that won, if the gap was narrow or, in r²SCAN+rVV10, if one atom had filled and empty levels close together. A molecule with a small gap was tried at other total moments. Other methods began from r²SCAN+rVV10's moments, and on a slab kept an open shell's total. The lowest state is given, and that search can miss a lower one. The values in HSE06-D3(BJ), rev-vdW-DF2 and RPBE are such single points on r²SCAN+rVV10's structures, and not those methods' own minima or saddles. RPBE has no dispersion term, so can put a state that dispersion binds, as it does a large adsorbed molecule, far too high. Short launches in RPBE start each run, seed its spins, and print the charges of r²SCAN+rVV10's orbitals, which they then hold still. Their energies and forces, of which VASP can warn, aren't used.", "search": "Paths were searched with the potential PET-MAD (PET-MAD-S 1.6, learned from r²SCAN without spin), with D3(BJ) added. From 1 choice of reacting atoms it relaxed 95 poses with the bonds half made, tried to climb from 1 of them to saddles, and drove the bonds from 10 other starts, and found 10 paths, repeats included. One of the lowest paths was then tried in DFT. Each saddle has a negative curvature in DFT, and was followed down on both sides. A lower path, or another reaction altogether, may exist.", "zero_point_terms": "They are harmonic, from the vibrations of 11 atoms at and around the reacting bonds, with all the others held. Each is for r²SCAN+rVV10's own states, and needn't suit a method whose value is between others. DFT's are from central differences of 0.03 Å, which soften the turning of an X–H, so that a free H₂'s or HF's reads up to about 200i cm⁻¹. "}, "known_errors": ["This sort of step missed our check against measurements. Against 6 measured barriers to the desorption of H₂ from Si, Ge and diamond, and of HCl and HBr from Ge, with zero-point terms added and the lowest of our mechanisms for each, r²SCAN+rVV10 was off by 0.33 eV on average (15% of their mean size), and too high in 4. On the same structures the error was 0.34 eV (15%) in HSE06-D3(BJ), 0.43 eV (19%) in rev-vdW-DF2, 0.49 eV (21%) in RPBE. Of 8 differences over 0.3 eV between those cases, r²SCAN+rVV10 had the right sign in 8, and was off by 0.63 eV (39%) on average. Most of the references rest on desorption peaks with an assumed prefactor, and are uncertain by about 15%. The largest misses, on diamond, are each for one mechanism. These checks, and any counts of repeated searches, are from calculations in our DFT code, another code. On our DFT code's structures for 81 cases, VASP's barriers and energies differed from that code's by a mean 0.016 eV in r²SCAN+rVV10 (1.4% of their mean size), by 0.009 eV or less in HSE06-D3(BJ) and RPBE (under 1%), and by 0.031 eV in rev-vdW-DF2 (3%). In the 38 quickest of 64 cases that were repeated whole, r²SCAN+rVV10's values differed by a median 0.013 eV (1%). But three of those searches ended with another path or site, and had values up to fourfold, or 1.5 eV, apart.", "In 94 random steps of this kind, a second search with two to four times the tries found a path more than 0.1 eV lower, or one with no barrier, in 6, where barriers averaged 1.0 eV. Six slower ones hadn't ended, and neither search can find a mechanism that wasn't among its routes.", "In our DFT code, a finer k-mesh moved barriers and reaction energies by under 0.01 eV on average (under 1%), and by 0.17 eV at most.", "Energies are electronic ones, extrapolated to no smearing, with no zero-point, thermal or entropy terms and no spin–orbit coupling. They hold for this slab and coverage, and the slab's size wasn't varied for this case."], "doubts": ["Some of these results are doubtful; see the notes after them."], "reacting_bonds": {"site_and_mechanism": "the two groups join and leave", "bonds_to_form": ["C74–H73"], "bonds_to_break": ["Al8–C74", "As4–H73"]}, "outcome": "One saddle was found on the path.", "values": [{"quantity": "barrier", "definition": "The energy of the saddle less that of the surface before the step. The path itself starts 0.53 eV above the latter, and no barrier between those two was calculated.", "eV": {"r²SCAN+rVV10": 1.33, "HSE06-D3(BJ)": 1.43, "rev-vdW-DF2": 1.28, "RPBE": 1.31}, "agreement": "The slab's 3 methods with dispersion span 0.15 eV, or 11% of r²SCAN+rVV10's value.", "zero_point_term_to_add_eV": {"r²SCAN+rVV10": -0.06}}, {"quantity": "reverse barrier", "definition": "The energy of the saddle less that of the path's end.", "eV": {"r²SCAN+rVV10": 1.47, "HSE06-D3(BJ)": 1.56, "rev-vdW-DF2": 1.46, "RPBE": 1.59}, "agreement": "The slab's 3 methods with dispersion span 0.10 eV, or 7% of r²SCAN+rVV10's value.", "zero_point_term_to_add_eV": {"r²SCAN+rVV10": -0.12}}, {"quantity": "reaction energy", "definition": "The energy of the products apart less that of the surface before the step. It's negative where the step releases energy. The surface after is the lowest of 2 relaxed forms.", "eV": {"r²SCAN+rVV10": 0.06, "HSE06-D3(BJ)": 0.12, "rev-vdW-DF2": -0.02, "RPBE": -0.43}, "agreement": "The slab's 3 methods with dispersion lie on both sides of zero, and span 0.14 eV. RPBE, without dispersion, has the opposite sign to r²SCAN+rVV10.", "zero_point_term_to_add_eV": {"r²SCAN+rVV10": 0.05}}, {"quantity": "reaction energy before anything leaves", "definition": "The energy of the path's end less that of the surface before the step.", "eV": {"r²SCAN+rVV10": -0.14, "HSE06-D3(BJ)": -0.13, "rev-vdW-DF2": -0.18, "RPBE": -0.28}, "agreement": "The slab's 3 methods with dispersion agree on the sign, and span 0.05 eV, or 36% of r²SCAN+rVV10's value. RPBE, without dispersion, has the same sign as r²SCAN+rVV10.", "zero_point_term_to_add_eV": {"r²SCAN+rVV10": 0.06}}, {"quantity": "desorption energy of what leaves", "definition": "The energy of the products apart less that of the path's end. It includes the surface's relaxation afterwards, and no barrier to it was searched for.", "eV": {"r²SCAN+rVV10": 0.2, "HSE06-D3(BJ)": 0.25, "rev-vdW-DF2": 0.16, "RPBE": -0.14}, "agreement": "The slab's 3 methods with dispersion agree on the sign, and span 0.09 eV, or 45% of r²SCAN+rVV10's value. RPBE, without dispersion, has the opposite sign to r²SCAN+rVV10.", "zero_point_term_to_add_eV": {"r²SCAN+rVV10": -0.01}}], "rate_constants": {"about": "log₁₀ of rates in s⁻¹ over one saddle at one site, by harmonic transition-state theory. Each takes its method's energies, and r²SCAN+rVV10's quantum vibrations of the atoms that the zero-point terms cover, with those under 50 cm⁻¹ raised to that. The spread is that of the methods with dispersion. It isn't the whole error, since tunnelling, other paths, anharmonic motion and the other atoms' entropy are left out. None is given where a barrier is too low for the theory, or from a molecule that the method binds by under 3kT. They haven't been checked against measurements, and aren't rates of growth or etching.", "tables": [{"of": "From the surface before the step over the saddle.", "rates": [{"celsius": 400, "log10_per_second": {"r²SCAN+rVV10": 3.1, "HSE06-D3(BJ)": 2.3, "rev-vdW-DF2": 3.4, "RPBE": 3.2}, "spread_in_decades": 1.1}, {"celsius": 550, "log10_per_second": {"r²SCAN+rVV10": 4.8, "HSE06-D3(BJ)": 4.2, "rev-vdW-DF2": 5.1, "RPBE": 5.0}, "spread_in_decades": 0.9}, {"celsius": 700, "log10_per_second": {"r²SCAN+rVV10": 6.1, "HSE06-D3(BJ)": 5.5, "rev-vdW-DF2": 6.3, "RPBE": 6.2}, "spread_in_decades": 0.8}]}, {"of": "Backwards from the path's end over the saddle. The molecule can desorb instead, so this doesn't rank gases by how readily they react.", "rates": [{"celsius": 400, "log10_per_second": {"r²SCAN+rVV10": 0.5, "HSE06-D3(BJ)": -0.2, "rev-vdW-DF2": null, "RPBE": null}}, {"celsius": 550, "log10_per_second": {"r²SCAN+rVV10": null, "HSE06-D3(BJ)": 1.7, "rev-vdW-DF2": null, "RPBE": null}}]}]}, "notes": ["HSE06-D3(BJ)'s exact exchange is on VASP's coarser grid (PRECFOCK = Fast). "], "states": {"about": "All of these are r²SCAN+rVV10's, unless a key names another method. An atom's number is its place in the cell, and a bonded neighbour is any atom within about 1.3 times the sum of the covalent radii, which at a saddle can be a mere contact. Energies count from the surface before the step, with any arriving gas far away. An imaginary wavenumber is from DFT's curvature along a direction that the optimiser's model gave, so its size is roughly a lower limit. Stiff vibrations are the harmonic ones above 1300 cm⁻¹, of the atoms around the reacting bonds alone. A slab's gap and edges are those of the whole thin slab at its k-points, surface states and underside included, so they aren't the material's own. Those points omit Γ, so they can overstate even the slab's gap, and serve only to compare states. Where a molecule has no bound empty level, its LUMO is a state of its box. The dipole is the whole cell's, and is positive where its positive end is on top. Bader's charges are from VASP's smooth valence density, in basins that critic2 found, and in tests lay up to 0.23 e from those of our DFT code (about 6% of Si's, and 10% of H's). ", "in_order": [{"state": "the surface before the step", "is": "a minimum", "energy_eV": 0.0, "lengths_Å": {"C74–H73": 4.02, "Al8–C74": 1.95, "As4–H73": 1.51}, "stiff_vibrations_per_cm": [1428, 1429, 2190, 2998, 3082, 3092], "bonded_neighbours_Å": {"As4": "H73 1.51, Al7 2.43, Al16 2.47, Al8 2.56", "Al8": "C74 1.95, As5 2.45, As20 2.49, As4 2.56", "H73": "As4 1.51", "C74": "H75 1.09, H77 1.10, H76 1.10, Al8 1.95"}, "bader_charges_e": {"As4": -1.16, "Al8": 2.09, "H73": -0.2, "C74": -0.69}, "gap_eV": {"r²SCAN+rVV10": 1.89, "HSE06-D3(BJ)": 2.26}, "band_edges_from_the_vacuum_eV": {"r²SCAN+rVV10": {"highest_filled": -5.7, "lowest_empty": -3.81}, "HSE06-D3(BJ)": {"highest_filled": -5.9, "lowest_empty": -3.65}}, "dipole_e_Å": 0.1}, {"state": "the path's start", "is": "a minimum", "energy_eV": 0.53, "lengths_Å": {"C74–H73": 3.26, "Al8–C74": 1.94, "As4–H73": 1.57}, "other_bonds_since_the_reactants": "Al8–H73 formed"}, {"state": "the saddle", "is": "a saddle", "energy_eV": 1.33, "lengths_Å": {"C74–H73": 1.62, "Al8–C74": 2.06, "As4–H73": 1.77}, "angles_deg": {"Al8–C74–H73": 55, "As4–H73–C74": 169}, "imaginary_wavenumber_per_cm": 924, "stiff_vibrations_per_cm": [1411, 1425, 1499, 2945, 3067, 3124], "bonded_neighbours_Å": {"As4": "H73 1.77, Al7 2.42, Al16 2.47, Al8 2.73", "Al8": "H73 1.73, C74 2.06, As5 2.41, As20 2.42, As4 2.73", "H73": "Al8 1.73, As4 1.77", "C74": "H75 1.09, H77 1.09, H76 1.10, Al8 2.06"}, "bader_charges_e": {"As4": -1.42, "Al8": 2.05, "H73": -0.09, "C74": -0.55}, "gap_eV": {"r²SCAN+rVV10": 1.92, "HSE06-D3(BJ)": 2.27}, "dipole_e_Å": 0.16}, {"state": "the path's end", "is": "a minimum", "energy_eV": -0.14, "lengths_Å": {"C74–H73": 1.09, "Al8–C74": 3.03, "As4–H73": 3.06}, "stiff_vibrations_per_cm": [1310, 1331, 1534, 1539, 2984, 3087, 3114, 3155], "bonded_neighbours_Å": {"As4": "Al7 2.41, Al8 2.42, Al16 2.45", "Al8": "As5 2.42, As4 2.42, As20 2.42", "H73": "C74 1.09", "C74": "H75 1.09, H77 1.09, H73 1.09, H76 1.10"}, "bader_charges_e": {"As4": -1.84, "Al8": 1.91, "H73": -0.01, "C74": -0.05}, "gap_eV": {"r²SCAN+rVV10": 1.87, "HSE06-D3(BJ)": 2.23}, "dipole_e_Å": 0.19}, {"state": "the surface after the step", "is": "a minimum", "bonded_neighbours_Å": {"As4": "Al7 2.41, Al8 2.41, Al16 2.46", "Al8": "As5 2.41, As4 2.41, As20 2.41"}, "bader_charges_e": {"As4": -1.83, "Al8": 1.87}, "gap_eV": {"r²SCAN+rVV10": 1.85, "HSE06-D3(BJ)": 2.2}, "band_edges_from_the_vacuum_eV": {"r²SCAN+rVV10": {"highest_filled": -5.81, "lowest_empty": -3.96}, "HSE06-D3(BJ)": {"highest_filled": -6.0, "lowest_empty": -3.8}}, "dipole_e_Å": 0.06}, {"state": "the leaving gas", "is": "a molecule of CH₄", "lengths_Å": {"C74–H73": 1.09}, "bonded_neighbours_Å": {"H73": "C74 1.09", "C74": "H77 1.09, H75 1.09, H76 1.09, H73 1.09"}, "bader_charges_e": {"H73": 0.02, "C74": -0.03}, "homo_lumo_gap_eV": {"r²SCAN+rVV10": 9.68, "HSE06-D3(BJ)": 10.15}}]}, "structures": {"about": "Positions in Å of the reacting groups and the atoms that hold them, with the vacuum along +z. The slab is periodic in its plane, so two bonded atoms may be printed a cell apart. The minima and saddles are r²SCAN+rVV10's.", "the path's start": "As4 1.96 4.09 15.38; As5 6.01 3.97 15.51; Al7 -0.14 5.18 14.82; Al8 4.30 5.69 15.41; Al16 1.98 2.73 13.29; As20 4.04 7.01 13.32; H73 2.59 5.20 14.47; C74 3.93 6.61 17.08; H75 3.84 5.88 17.89; H76 4.74 7.29 17.33; H77 3.01 7.20 17.05", "the saddle": "As4 1.91 3.94 15.53; As5 6.01 3.95 15.51; Al7 -0.07 5.15 14.84; Al8 4.16 5.44 15.13; Al16 2.04 2.82 13.34; As20 3.99 7.00 13.27; H73 2.78 5.35 16.17; C74 3.75 6.43 16.89; H75 3.95 5.83 17.78; H76 4.58 7.14 16.76; H77 2.86 7.04 17.04", "the path's end": "As4 1.99 4.00 15.49; As5 6.01 4.01 15.50; Al7 0.00 5.17 14.83; Al8 4.00 5.22 14.91; Al16 2.00 2.78 13.36; As20 4.01 7.02 13.30; H73 3.38 6.02 17.33; C74 4.16 6.77 17.51; H75 4.92 6.34 18.16; H76 4.64 7.09 16.58; H77 3.70 7.65 17.96"}, "notes_on_the_results": {"doubts": ["The path's start lies 0.53 eV above the surface before the step. No path up to it was converged, so a higher saddle may lie there."]}, "run_times": ["relaxations with the learned potential PET-MAD and D3(BJ) (77 atoms): 36 s on 8 vCPUs (AMD EPYC).", "search for the step's paths with the learned potential PET-MAD and D3(BJ) (77 atoms): 1,494 s on 16 vCPUs (AMD EPYC).", "r²SCAN+rVV10 relaxation in VASP, with the learned potential PET-MAD choosing the steps, 3 runs (72 to 77 atoms): 598 to 1,020 s each on 32 vCPUs (AMD EPYC).", "r²SCAN+rVV10 single point in VASP, after a rough start in RPBE, 7 runs (72 to 77 atoms): 297 to 1,760 s each on 32 vCPUs (AMD EPYC, Intel Xeon).", "r²SCAN+rVV10 search for saddles and their ends in VASP, with the learned potential PET-MAD choosing the steps (77 atoms): 5,077 s on 32 vCPUs (AMD EPYC).", "r²SCAN+rVV10 relaxation of a molecule in VASP, with the learned potential PET-MAD choosing the steps (5 atoms): 96 s on 8 vCPUs (AMD EPYC).", "r²SCAN+rVV10 single point of a molecule in VASP, after a rough start in RPBE (5 atoms): 105 s on 8 vCPUs (AMD EPYC).", "rev-vdW-DF2 single point of a molecule in VASP, after a rough start in RPBE (5 atoms): 40 s on 8 vCPUs (AMD EPYC).", "RPBE single point of a molecule in VASP, after a rough start in RPBE (5 atoms): 16 s on 8 vCPUs (AMD EPYC).", "HSE06-D3(BJ) single point of a molecule in VASP, after a rough start in RPBE (5 atoms): 30 s on 8 vCPUs (Intel Xeon).", "rev-vdW-DF2 single point in VASP, after a rough start in RPBE, 4 runs (72 to 77 atoms): 462 to 793 s each on 32 vCPUs (AMD EPYC, Intel Xeon).", "RPBE single point in VASP, after a rough start in RPBE, 4 runs (72 to 77 atoms): 329 to 555 s each on 32 vCPUs (AMD EPYC, Intel Xeon).", "HSE06-D3(BJ) single point in VASP, after a rough start in RPBE, 4 runs (72 to 77 atoms): 1,766 to 3,199 s each on 32 vCPUs (AMD EPYC, Intel Xeon).", "r²SCAN+rVV10 force constants by finite differences in VASP, 4 runs (72 to 77 atoms): 3,935 to 9,491 s each on 32 vCPUs (AMD EPYC, Intel Xeon).", "r²SCAN+rVV10 force constants by finite differences in VASP (5 atoms): 567 s on 8 vCPUs (AMD EPYC)."]}